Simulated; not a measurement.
{"formula": "V2CrIr2CuAl2", "space_group": "P-4m2", "property": "Bader charges", "method": {"name": "r²SCAN, with Bader's analysis of the density", "program": "our DFT code", "known_error": "In our tests on over 100 crystals, our DFT code's and VASP's mean charges of an element differed by 0.01 e in the median, and by about 0.3 e at most, in perchlorates, where our DFT code's match a calculation with all the electrons."}, "notes": ["A Bader charge is not an oxidation state: in a salt it's usually smaller, and in an alloy it also counts how the atoms share the space.", "Our own script averages the atoms' charges, and gives any maximum of the density on a bond between two like atoms of a non-metal or metalloid to those atoms.", "Electrons between the atoms, as in an electride, count as an atom's unless the density has a maximum there.", "The values leave out spin–orbit coupling.", "The remaining notes are on the crystal's structure and ground state.", "r²SCAN puts the magnetic metals Cr, Fe and Co too low in energy beside many of their compounds, so one that has been made can seem unstable, most of all where that element is among its competing phases.", "r²SCAN can give a metal moments that are too large, or that the real one lacks, and can choose the wrong order."], "structure": {"cell": {"a": 4.192, "c": 6.04}, "sites": [["V", "2g", 0, 0.5, 0.2375], ["Cr", "1a", 0, 0, 0], ["Ir", "1b", 0.5, 0.5, 0], ["Ir", "1d", 0, 0, 0.5], ["Cu", "1c", 0.5, 0.5, 0.5], ["Al", "2g", 0, 0.5, 0.7407]], "relaxed_in": "r²SCAN", "starting_structure": "a calculated one from the Open Quantum Materials Database"}, "values": {"mean_charges_e": {"V": 1.1, "Cr": 0.19, "Ir": -2.92, "Cu": -0.48, "Al": 1.97}, "mean_basin_volumes_Å3": {"V": 9.6, "Cr": 12.1, "Ir": 25.4, "Cu": 13.3, "Al": 5.4}}, "ground_state": {"method": "r²SCAN", "program": "our DFT code", "energy_above_hull_meV_per_atom": 62, "magnetic_order": "antiferromagnetic"}, "run_times": {"this_property": ["Our DFT code, r²SCAN single point with Bader charges (16 atoms, 392 k-points, spin-polarised): 53 s on 16 vCPUs (AMD EPYC)."]}}